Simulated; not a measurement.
{"formula": "C4H4AgN3O2", "space_group": "Pca2_1", "property": "refractive index and optical absorption", "method": {"name": "r²SCAN+rVV10 by independent particles, moved to HSE06's gap, without excitons, local fields, phonons or spin–orbit coupling", "program": "dft", "known_error": "In our tests on 54 crystals with direct gaps over 1.2 eV, it missed the refractive index measured below the gap by 3% on average, while Abbe numbers were about a quarter too high, and absorption near the edge was often only half the measured."}, "notes": ["Local fields, which are strong in a molecule or a molecular ion, would lower the index most along its bonds, and can halve the birefringence, though they hardly changed a carbonate's.", "Coordinates of k are in the reciprocal axes of the conventional cell.", "The remaining notes are on the crystal's structure and ground state.", "r²SCAN+rVV10 puts Cu's and Ag's filled d levels too high, so such a compound's gap is typically 0.6 to 1.1 eV too narrow, and can close."], "caution": "Some of these results are doubtful; see the notes after them.", "values": {"refractive_index_at_long_wavelengths": 1.75, "electronic_permittivity": 3.06, "refractive_index_at_589_nm": 1.78, "refractive_index_at_589_nm_by_polarisation": {"along a": 1.65, "along b": 1.88, "along c": 1.79}, "birefringence_at_long_wavelengths": 0.215, "birefringence_at_589_nm": 0.231, "abbe_number": 39, "onset_of_direct_absorption_at_1_per_μm_eV": 5.21, "onset_above_band_gap_eV": 0.01, "onset_of_direct_absorption_at_10_per_μm_eV": 5.43, "direct_absorption_at_589_nm_per_μm": 0, "efficiency_of_an_ideal_solar_cell_0.5_μm_thick_by_direct_absorption_percent": 0.0}, "structure": {"cell": {"a": 6.898, "b": 6.392, "c": 12.78}, "sites": [["Ag", "4a", 0.1329, 0.0856, 0], ["C", "4a", 0.1117, 0.5801, 0.0016], ["C", "4a", 0.1126, 0.8417, 0.3128], ["C", "4a", 0.2267, 0.4791, 0.1472], ["C", "4a", 0.2286, 0.8323, 0.7281], ["O", "4a", 0.0007, 0.6901, 0.3208], ["O", "4a", 0.1138, 0.0047, 0.3685], ["N", "4a", 0.1492, 0.7543, 0.0532], ["N", "4a", 0.1572, 0.4063, 0.0569], ["N", "4a", 0.2248, 0.6873, 0.1454], ["H", "4a", 0.0495, 0.5758, 0.9243], ["H", "4a", 0.0926, 0.7856, 0.7652], ["H", "4a", 0.2068, 0.9857, 0.6925], ["H", "4a", 0.2167, 0.39, 0.7125]], "relaxed_in": "r²SCAN+rVV10", "starting_structure": "a measured one from the Crystallography Open Database"}, "ground_state": {"method": "r²SCAN+rVV10", "program": "dft", "energy_above_hull_meV_per_atom": 250, "magnetic_order": "none"}, "notes_on_the_results": {"notes": ["Every transition is moved up by 1.31 eV, which makes the least direct gap 5.21 eV, as in HSE06. That is also its band gap, to within 0.02 eV.", "The transition across r²SCAN+rVV10's least direct gap, at the zone-boundary point k = (0, 0.5, 0), is weak: its Kane energy 2|p|²/m is 0.06 eV, as a mean over polarisations (0.00 along a, 0.02 along b and 0.15 along c). Several states lie at each end, and the Kane energy is summed over those at one end. The first transition at that point whose mean Kane energy is 1 eV or more lies 1.37 eV higher.", "The polarisations' onsets lie close together: their spread, from where one reaches 1 per μm to where all do, is 0.01 eV.", "Up to 12 eV, the mean ε₂, smoothed by 0.1 eV, has 6 peaks, of which the lowest in energy and the most prominent are 0.94 at 5.6 eV, 3.2 at 6.6 eV, 3.8 at 8.6 eV and 2.2 at 9.4 eV.", "Spin–orbit coupling, which is left out, narrows the band gap by 0.06 eV, and may move the onsets by as much.", "The onsets share the error of HSE06's gap. In our tests on crystals other than halides to which it gave 4 to 6 eV, HSE06 missed 14 measured band gaps by 0.4 eV on average, nearly always too narrow, and 28 edges of absorption by as much, either way.", "The remaining notes are on the crystal's structure and ground state.", "Its volume ends 7% smaller and its cell's a ends 7% shorter than in the measured structure from which it began."]}, "run_times": {"this_property": ["HSE06 single point with band energies (56 atoms, 8 k-points, bands at 4 k-points): 37 s on 16 vCPUs (AMD EPYC).", "r²SCAN+rVV10 single point with independent-particle optics (56 atoms, 36 k-points, 18-point k-mesh for the optics, 268 bands, k·p interpolation between the k-points): 39 s on 16 vCPUs (AMD EPYC).", "r²SCAN+rVV10 single point with independent-particle optics (56 atoms, 36 k-points, 1 k-point for the optics, 85 empty bands): 38 s on 16 vCPUs (AMD EPYC).", "Together these used 30 vCPU-minutes."]}}